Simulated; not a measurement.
{"formula": "CsLi6BiO6", "space_group": "R-3m", "property": "Bader charges", "method": {"name": "r²SCAN, with Bader's analysis of the density", "program": "our DFT code", "known_error": "In our tests on over 100 crystals, our DFT code's and VASP's mean charges of an element differed by 0.01 e in the median, and by about 0.3 e at most, in perchlorates, where our DFT code's match a calculation with all the electrons."}, "notes": ["A Bader charge is not an oxidation state: in a salt it's usually smaller, and in an alloy it also counts how the atoms share the space.", "Our own script averages the atoms' charges, and gives any maximum of the density on a bond between two like atoms of a non-metal or metalloid to those atoms.", "The values leave out spin–orbit coupling.", "The remaining notes are on the crystal's structure and ground state.", "The gap in r²SCAN is typically 20 to 30% too narrow, by our tests."], "structure": {"cell": {"a": 8.535, "c": 7.417}, "sites": [["Cs", "3a", 0, 0, 0], ["Li", "18g", 0.3434, 0, 0.5], ["Bi", "3b", 0, 0, 0.5], ["O", "18h", 0.1232, 0.8768, 0.652]], "relaxed_in": "r²SCAN", "starting_structure": "a calculated one, made by putting other elements into a structure from the Materials Project or the Crystallography Open Database and relaxing it with the learned potential PET-OMat"}, "values": {"mean_charges_e": {"Cs": 0.76, "Li": 0.89, "Bi": 2.5, "O": -1.43}, "mean_basin_volumes_Å3": {"Cs": 27.6, "Li": 3.0, "Bi": 12.9, "O": 16.2}}, "ground_state": {"method": "r²SCAN", "program": "our DFT code", "energy_above_hull_meV_per_atom": 0, "magnetic_order": "none"}, "run_times": {"this_property": ["Our DFT code, r²SCAN single point with Bader charges (14 atoms, 7×7×7 k-mesh): 23 s on 4 vCPUs (Intel Xeon)."]}}